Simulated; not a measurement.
{"formula": "Y3PdSn3", "space_group": "C2/m", "property": "electric field gradients and quadrupole couplings", "method": {"name": "r²SCAN", "program": "our DFT code", "known_error": "In our tests on 74 crystals, 83 quadrupole couplings of various elements lay typically 10% from the measured ones, and within 25% four times in five, though small ones can be far off."}, "notes": ["The gradients are for atoms at rest. Vzz is the tensor's principal value of largest size. A coupling is the size of eQVzz/h, for the isotope's tabulated quadrupole moment Q (Stone, IAEA, INDC(NDS)-0833, 2021). A site's number counts its element's sites in the structure's order.", "Spin–orbit coupling is left out, which can move the gradients at and beside Sn. In our tests it moved some heavy elements' by next to nothing, and Bi's in Bi₂Se₃ by over half.", "The gradient at Pd is what is left of large parts that cancel. In our repeats of gradients over 0.3 × 10²¹ V/m² that passed our other checks, our DFT code's and VASP's sizes differed by over a quarter at 3 of 36 sites of Pd and 12 of 55 of Pt."], "values": {"sites": {"Y1": {"Vzz_1e21_V_per_m2": 2.7, "asymmetry": 0.04}, "Y2": {"Vzz_1e21_V_per_m2": 1.78, "asymmetry": 0.11}, "Y3": {"Vzz_1e21_V_per_m2": -1.71, "asymmetry": 0.52}, "Pd": {"Vzz_1e21_V_per_m2": 4.87, "asymmetry": 0.2, "Vzz_axis": "towards a neighbouring Sn", "isotope": "105Pd", "quadrupole_coupling_size_MHz": 77.7, "highest_NQR_line_MHz": 23.1}, "Sn1": {"Vzz_1e21_V_per_m2": 15.7, "asymmetry": 0.31}, "Sn2": {"Vzz_1e21_V_per_m2": -12.1, "asymmetry": 0.42}, "Sn3": {"Vzz_1e21_V_per_m2": 13.9, "asymmetry": 0.36}}}, "structure": {"cell": {"a": 11.188, "b": 4.524, "c": 14.813, "beta": 109.14}, "sites": [["Y", "4i", 0.0314, 0, 0.3824], ["Y", "4i", 0.0957, 0, 0.9212], ["Y", "4i", 0.2377, 0, 0.2303], ["Pd", "4i", 0.2608, 0, 0.6092], ["Sn", "4i", 0.3609, 0, 0.4552], ["Sn", "4i", 0.3687, 0, 0.9237], ["Sn", "4i", 0.4756, 0, 0.7647]], "relaxed_in": "r²SCAN", "starting_structure": "a calculated one from the Alexandria database"}, "ground_state": {"method": "r²SCAN", "program": "our DFT code", "energy_above_hull_meV_per_atom": 11, "magnetic_order": "none"}, "notes_on_the_results": {"notes": ["By Löwdin's projections, Pd's d orbitals hold 9.34 electrons, and dxy + dx²−y² − (dxz + dyz)/2 − dz² is −0.03, with z along the axis of Vzz. These counts move charge from anions to cations, so they compare only between sites with like neighbours, and to about 0.03 electron. A positive imbalance makes Vzz more positive, but uneven p orbitals, which aren't counted, often outweigh it.", "At Y1, Y2, Y3, Sn1, Sn2 and Sn3, a coarser mesh of k-points may change the gradient by up to a quarter, or by 0.04 × 10²¹ V/m² where it is small."]}, "run_times": {"this_property": ["Our DFT code, r²SCAN single point with electric field gradients, 2 runs (14 atoms): 20 s (288 k-points) and 35 s (576 k-points) on 16 vCPUs (AMD EPYC).", "Our DFT code, r²SCAN single point (14 atoms, 288 k-points): 27 s on 16 vCPUs (AMD EPYC).", "Together these used 22 vCPU-minutes."]}}